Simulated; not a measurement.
{"property": "binding of a point defect to a dislocation", "host": "SiC", "host_structure": "4H", "dislocation": "Frank partial of vacancy type", "burgers_vector": "1/4[0001], 2.52 Å long", "line": "⟨11-20⟩", "fault_plane": "(0001)", "core": "Si core", "form": "a bonding that a classical potential proposed, split or spread over 6 Å", "defect": "Fe in place of Si", "series": ["Substitutes for Si, and its vacancy, at the Frank partial of vacancy type (Si core) in 4H-SiC, by defect", "Fe in place of Si at the dislocations of 4H-SiC, by dislocation"], "definition": "The defect's energy in the perfect crystal less that at its best place found at the core, each over the same cell without it, so that a positive value means attraction. The defect is defined by the atoms added and removed, and may take any shape. The main value has the Fermi level at the middle of each method's own gap, and on each side the charge that HSE06 makes stable there, among those found. The cores' own bands keep their filling.", "cell": "A periodic cell of 720 atoms, 12.3 Å long along the line, has two straight dislocations of opposite sign, joined by a ribbon of Frank stacking fault. Each lies 16 Å from the nearest other, and the cell was strained to cancel its mean stress, except along the line. The two cores are chemically unlike. One dislocation takes the defect.", "method": "Plane-wave PAW DFT in our DFT code, at 0 K, with no vibrations or spin–orbit coupling. Every run has a cutoff of 330 eV (the middle of its fade, and below the program's default for many elements) and Gaussian smearing of 0.01 eV. r²SCAN relaxed the structures, at its own lattice. The values in HSE06 and a dielectric-dependent r²SCAN hybrid (15.1% exact exchange, which is 1/ε∞ in r²SCAN) are single points on those. Each supercell's energy follows our DFT code's search for lower electronic states, magnetic ones included. The reference is a perfect supercell of 768 atoms with the same length along the line. Forces are under 0.02 eV/Å, at the k-point (¼, ¼, ¼). Charged cells have Kumagai and Oba's correction, with r²SCAN's static permittivity (a mean of 10.0), and the two cells are aligned by the potential at the atoms farthest from the cores. A charge counts only where our own test finds its carriers bound to the defect, and not spread through the cell or along a core. A carrier that only a hybrid's own relaxation would trap is missed.", "search": "At the core the learned potential PET-OMat made 58 relaxations, from unlike sites and from random leaps. At each charge of the main search another learned potential relaxed 38 starts. DFT relaxed 23 structures: the lowest of those and some sites picked for their strain or bonding, and at other charges its own lowest and some with a bond opened. The perfect crystal was searched likewise, with 10 in DFT. At the charge +1 in the perfect crystal, HSE06 was also run on a structure of higher spin (4 C at 1.93 Å), which in r²SCAN has 3 μB and lies 0.10 eV above the best. Each hybrid that ran at that charge takes the lower of the two, which in HSE06 is that structure.", "known_errors": "This kind of calculation missed its small check against measurements. In Si, r²SCAN binds neutral O 44% and neutral B 90% more strongly than measured, and neutral Au 53% more weakly, though measurements average over sites. A weaker check of sites, mostly against images of nitride alloys, passed with 9 of 10: in eight cases in GaN, AlN and diamond (four from one experiment) r²SCAN puts the solute on the observed side of the core, as its size alone would, and in GaN it picks the dislocation that gathers more Al, but not the one that gathers more Mg. Binding energies in other hosts, and the charge levels, are unchecked. In 15 repeats, a cell with 1.8 times the atoms changed r²SCAN's binding by 0.025 eV (3%) on average, and by up to 0.08 eV (20%) for a charged dopant in GaAs. In 5, a longer line changed it by 0.016 eV (1%) on average. In 29 random cases, two searches from different seeds, one twice as wide and neither with exchanges of atoms, gave main values within 0.05 eV in 25. For a vacancy and an interstitial in SiC they differed by 0.6 and 0.7 eV (19 and 66%). In 6 cases the energy at some charge differed by over 0.1 eV, so the other charges and the levels are less sure. On 67 bindings in 14 semiconductors, r²SCAN in VASP differed by 0.024 eV (2%) on average, and at most by 0.18 eV (43%), for Cu in InP. That leaves out five in which VASP ended in another spin state, and those in which it gave no value. In 58 tests of r²SCAN, PBEsol and RPBE on small cells, these settings gave forces within 0.5% of those at 600 eV with the default cores.", "doubts": ["Some of these results are doubtful; see the notes after them."], "charge": {"at_the_core": -1, "in_the_perfect_crystal": -1}, "binding_energy_eV": {"r²SCAN": 1.5, "HSE06": 1.71, "dielectric-dependent r²SCAN hybrid": 1.64}, "by_charge": {"+2": {"r²SCAN in the perfect crystal": "4 C at 1.88–1.89 Å, 2.0 μB, and metastable, as freeing carriers to a band gains 0.06 eV"}, "+1": {"r²SCAN at the core": "3 C at 1.91–1.98 Å, 3.0 μB", "r²SCAN in the perfect crystal": "4 C at 1.88–1.89 Å, 1.0 μB", "binding_eV": {"r²SCAN": 2.29, "HSE06": 2.51}}, "0": {"r²SCAN at the core": "3 C at 1.94–2.03 Å, 4.0 μB", "binding_eV": {"r²SCAN": 2.0, "HSE06": 2.07}}, "−1": {"r²SCAN at the core": "3 C at 2.01–2.07 Å, 3.0 μB", "r²SCAN in the perfect crystal": "4 C at 2.00 Å, 5.0 μB", "binding_eV": {"r²SCAN": 1.5, "HSE06": 1.71}}, "−2": {"r²SCAN at the core": "3 C at 2.01–2.08 Å, 4.0 μB", "r²SCAN in the perfect crystal": "4 C at 2.02–2.03 Å, 4.0 μB", "binding_eV": {"r²SCAN": 2.31, "HSE06": 2.39}}}, "charge_levels": {"about": "Transitions between the charges that count, in eV above the perfect crystal's valence edge, so with no shallow, hydrogen-like ones. HSE06 has only the charges that r²SCAN makes stable, or nearly so, in or near its gap, at the core or in the crystal. The core's are given only within the window in which the clean core stays neutral, as judged by the clean array's bands and by opening a bond to trap two carriers.", "r²SCAN": {"crystal's_gap": 2.61, "in_the_perfect_crystal": {"+1/0": 0.52, "0/−1": 0.84}, "window": [0.57, 1.74], "at_the_core": {"+1/0": 0.82, "0/−1": 1.33}, "binding_eV_with_the_Fermi_level_at_the_window's_ends": [2.24, 1.5]}, "HSE06": {"crystal's_gap": 3.14, "in_the_perfect_crystal": {"+2/+1": 0.03, "+1/0": 0.46, "0/−1": 0.87, "−1/−2": 2.87}, "window": [0.59, 2.27], "at_the_core": {"+1/0": 0.91, "0/−1": 1.23, "−1/−2": 2.19}, "binding_eV_with_the_Fermi_level_at_the_window's_ends": [2.39, 1.79]}}, "by_place": {"about": "r²SCAN's binding at each unlike place that it relaxed, with the charge 0 there and in the perfect crystal. The crystal has hexagonal and cubic sites, and the reference is the lower, so a place of the other sort includes their difference.", "columns": ["x from the core's middle (Å)", "y", "the clean site's volume (% over the crystal's)", "nearest atoms", "binding (eV)"], "rows": [[-0.8, 1.5, 11.2, "3 C at 1.94–2.03 Å", 2.0], [2.2, 0.9, 13.7, "3 C at 2.01–2.07 Å", 1.85], [-1.3, -0.5, 12.9, "3 C at 1.95–1.99 Å", 1.63], [-3.1, 1.8, 13.7, "3 C at 1.91–1.99 Å", 1.37], [0.2, -2.7, 15.4, "3 C + 1 Si at 1.93–2.37 Å", 1.1], [-1.4, -5.5, -5.7, "4 C at 1.89–2.00 Å"], [-8.4, -8.2, 0.4, "4 C at 1.95–1.98 Å", 0.04, "between the dislocations"]]}, "structures_in_r²SCAN": {"about": "Of the main states. Atoms are given in Å from the guest, with z along the line, and at the core y normal to (0001). The crystal's nearest neighbours are 1.89 Å apart. A Löwdin charge depends on its basis, and suits only a comparison of the two places.", "clean_core": {"period_ang": 3.08, "in_6.16_ang_of_line": {"rings_of_3_4_5_or_7_atoms": {"5": 6, "7": 10}, "atoms_without_their_four_usual_neighbours": {"Si bonded to 3 C and 1 Si": 8}}, "shortest_and_longest_bonds_ang": {"Si–C": [1.82, 2.07], "Si–Si": [2.26, 2.51]}, "least_and_greatest_bond_angle_deg": [85, 136]}, "at_the_core": {"ang_from_the_core's_middle": 2.4, "side": "away from the extra half-plane (stretched)", "clean_site's_Voronoi_volume_percent_over_the_crystal's": 13.7, "clean_site's_neighbours": {"C": 4}, "electron's_potential_energy_at_the_clean_site_over_the_far_atoms'_eV": -0.33, "nearest_atoms": "3 C at 2.01–2.07 Å", "ang_off_its_site": 0.34, "host_atoms_that_moved_over_0.3_bonds": 1, "Lowdin_charge_e": 1.08, "moment_added_to_the_cell_muB": 3.0, "guest's_Hirshfeld_moment_muB": 3.36, "charge_correction_eV": 0.07, "atoms": ["Fe 0.00 0.00 0.00", "C 0.64 -0.96 -1.65", "C 0.67 -0.96 1.64", "C -0.18 2.07 0.02", "Si 2.45 -0.25 -1.55", "Si 2.47 -0.25 1.53", "Si 1.65 2.44 0.01", "Si -0.25 -0.09 3.05", "Si -0.30 -0.08 -3.06", "Si -0.97 2.76 -1.52", "Si -0.96 2.76 1.56", "Si 0.68 -2.91 -1.55", "Si 0.69 -2.91 1.56"]}, "in_the_perfect_crystal": {"nearest_atoms": "4 C at 2.00 Å", "ang_off_its_site": 0.0, "host_atoms_that_moved_over_0.3_bonds": 0, "Lowdin_charge_e": 1.37, "moment_added_to_the_cell_muB": 5.0, "guest's_Hirshfeld_moment_muB": 3.66, "charge_correction_eV": 0.07, "atoms": ["Fe 0.00 0.00 0.00", "C -0.94 -0.67 -1.63", "C -0.94 -0.67 1.63", "C 1.89 -0.67 0.00", "C 0.00 2.00 0.00", "Si -0.01 -0.01 -3.07", "Si -0.01 -0.01 3.07", "Si 2.67 -0.01 -1.53", "Si 2.67 -0.01 1.53", "Si -2.66 -0.01 -1.55", "Si -2.66 -0.01 1.55", "Si 1.78 -2.51 0.00", "Si 1.77 2.52 0.00", "Si -0.89 -2.51 1.55", "Si -0.89 -2.51 -1.55", "Si -0.89 2.52 -1.53", "Si -0.89 2.52 1.53"]}}, "notes_on_the_results": {"doubts": ["With the guest replaced by Si again, the dislocation relaxed up to 0.34 eV below the clean cell in r²SCAN. In every method such a fall is taken off the binding of each state whose core has changed in that way, which for the main one is 0.34 eV in r²SCAN, 0.34 eV in HSE06 and 0.41 eV in the dielectric-dependent r²SCAN hybrid. A state that is only about halfway there is unsure by the whole fall, and a level includes any difference between its two charges' falls."]}, "run_times": ["r²SCAN relaxation of the host alone in the dipole's cell, with a search for lower electronic states, in our DFT code (720 atoms): 504 s on 16 vCPUs (AMD EPYC).", "a search of a defect's sites and shapes, with the learned potential PET-OMat, 2 runs (720 to 768 atoms): 217 to 261 s each on 16 vCPUs (AMD EPYC).", "r²SCAN relaxation of the defect in the dipole's cell, with a search for lower electronic states, in our DFT code, 23 runs (720 atoms): 45 to 138 s each on one H100.", "relaxations with a learned potential, and not DFT, 10 runs (720 to 768 atoms): 6 to 12 s each on one shared H100.", "r²SCAN relaxation of the host after the guest has left, in the dipole's cell, with a search for lower electronic states, in our DFT code, 6 runs (720 atoms): 26 to 42 s each on one H100.", "HSE06 single point of the defect in the dipole's cell, with a search for lower electronic states, in our DFT code, 5 runs (720 atoms): 71 to 217 s each on one H100.", "HSE06 single point of the host alone in the dipole's cell, with a search for lower electronic states, in our DFT code (720 atoms): 39 s on one H200.", "HSE06 single point of the host after the guest has left, in the dipole's cell, with a search for lower electronic states, in our DFT code (720 atoms): 42 s on one H100.", "r²SCAN relaxation of carriers that the clean core traps, in the dipole's cell, with a search for lower electronic states, in our DFT code, 2 runs (720 atoms): 547 to 781 s each on 16 vCPUs (AMD EPYC).", "HSE06 single point of carriers that the clean core traps, in the dipole's cell, with a search for lower electronic states, in our DFT code (720 atoms): 39 s on one H200.", "dielectric-dependent r²SCAN hybrid single point of the defect in the dipole's cell, with a search for lower electronic states, in our DFT code (720 atoms): 168 s on one H100.", "dielectric-dependent r²SCAN hybrid single point of the host alone in the dipole's cell, with a search for lower electronic states, in our DFT code (720 atoms): 57 s on one H200.", "dielectric-dependent r²SCAN hybrid single point of the host after the guest has left, in the dipole's cell, with a search for lower electronic states, in our DFT code (720 atoms): 57 s on one H100.", "r²SCAN relaxation of the host alone in the perfect supercell, with a search for lower electronic states, in our DFT code (768 atoms): 617 s on 16 vCPUs (AMD EPYC).", "r²SCAN relaxation of the defect in the perfect supercell, with a search for lower electronic states, in our DFT code, 10 runs (768 atoms): 47 to 167 s each on one H100.", "HSE06 single point of the defect in the perfect supercell, with a search for lower electronic states, in our DFT code, 6 runs (768 atoms): 96 to 384 s each on one H100.", "HSE06 single point of the host alone in the perfect supercell, with a search for lower electronic states, in our DFT code (768 atoms): 44 s on one H200.", "dielectric-dependent r²SCAN hybrid single point of the defect in the perfect supercell, with a search for lower electronic states, in our DFT code (768 atoms): 159 s on one H100.", "dielectric-dependent r²SCAN hybrid single point of the host alone in the perfect supercell, with a search for lower electronic states, in our DFT code (768 atoms): 69 s on one H200."]}